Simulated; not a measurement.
{"formula": "BeI2", "space_group": "I4_1/acd", "property": "relaxed structure and ground state", "method": {"name": "MS2", "program": "VASP 6.6.1", "in_general": "The crystal is relaxed with density functional theory in VASP, a plane-wave PAW code, using MS2, a meta-GGA functional, with spin. DFT starts from a learned potential's guess (PET-MAD or PET-OMat) where that lies near the starting structure, and from the starting structure too where the guess goes far. A few collinear magnetic orders are tried wherever a moment survives, and the relaxation keeps the starting symmetry unless such an order lowers it. All this is at 0 K, for perfectly ordered crystals, without zero-point energy, spin–orbit coupling, a Hubbard U or long-range dispersion forces. VASP gives the energies, forces and stresses, and our own optimiser moves the atoms and the cell, with the stress corrected for the finite cutoff. In our tests, runs on one structure settled in states up to 0.17 eV per atom apart, and volumes were up to 8% too small.", "caveats": ["Spin–orbit coupling, which is left out, may narrow this gap. In our tests on 207 iodides, pooled over methods from PBE and r²SCAN to hybrids and G₀W₀, it took 0.2 eV off the gap in the median, and up to 0.5."]}, "values": {"volume_Å3_per_atom": 36.19, "density_g_per_cm3": 4.02, "formation_energy_eV_per_atom": -0.616, "band_gap_eV": 4.65, "least_direct_gap_eV": 4.65, "magnetic_order": "none"}, "structure": {"origin_choice": 2, "cell": {"a": 12.854, "c": 21.027}, "sites": [["Be", "32g", 0.081, 0.126, 0.3111], ["I", "16d", 0, 0.25, 0.0092], ["I", "16e", 0.1797, 0, 0.25], ["I", "32g", 0.0423, 0.035, 0.8758]], "relaxed_in": "MS2", "starting_structure": "a measured one from the Crystallography Open Database", "before_relaxation": {"space_group": "I4_1/acd", "origin_choice": 2, "cell": {"a": 12.19, "c": 21.325}, "sites": [["Be", "32g", 0.094, 0.127, 0.3118], ["I", "16d", 0, 0.25, 0.0073], ["I", "16e", 0.2057, 0, 0.25], ["I", "32g", 0.0277, 0.0202, 0.8757]]}}, "measured": ["Measured at an unlisted temperature: a = 12.190 Å and c = 21.325 Å (Zhurnal Neorganicheskoi Khimii 45, 1619, 2000; COD 1526855). The relaxed volume is 9.6% larger. In the measured cell, the relaxed fractional coordinates put the farthest atom 0.32 Å from its measured place."], "notes_on_the_results": {"notes": ["Relaxed BeI₂: space group I4_1/acd, 48 atoms in the primitive cell, 36.19 Å³ per atom, 4.02 g/cm³", "Neighbours: Be has 4 I at 2.39 to 2.43 Å [BeI₄ tetrahedron, angles 102 to 113°]. I1 has 2 Be at 2.41 Å (104° apart). I2 has 2 Be at 2.43 Å (117° apart). I3 has 2 Be at 2.39 and 2.42 Å (105° apart). The shortest Be–Be distance is 3.80 Å.", "Formation energy: −0.616 eV per atom, from hcp Be (space group P6_3/mmc) and solid I₂ (space group Cmce).", "Magnetism: no moments survive from a start with parallel spins.", "Band gap (MS2): 4.65 eV, direct, at a point near k = (0, 0, 0.27). Spin–orbit coupling, which is left out, may narrow this gap. In our tests on 207 iodides, pooled over methods from PBE and r²SCAN to hybrids and G₀W₀, it took 0.2 eV off the gap in the median, and up to 0.5. Here k is in the reciprocal axes of the conventional cell."]}, "run_times": {"this_calculation": ["The learned potential PET-MAD, first guess at the structure, which DFT may not use (48 atoms): 15 s on 4 vCPUs (AMD EPYC).", "VASP, MS2 single point (48 atoms, 9 k-points, spin-polarised, light settings): 9.7 min on 16 vCPUs (AMD EPYC).", "The learned potential PET-OMat, finite-difference Hessian to precondition DFT's relaxation, 3 runs (48 atoms): 9 to 17 s each on 4 vCPUs, summing to 36 s.", "VASP, MS2 relaxation, 3 runs (48 atoms): from 14 min (4 k-points, 3 steps) to 27 min (9 k-points, 5 steps) on 16 vCPUs, summing to 62 min.", "VASP, MS2 single point with band energies (48 atoms, 2×2×2 k-mesh, bands at 26 k-points): 41 min on 16 vCPUs (AMD EPYC).", "Together these used 30 vCPU-hours."]}}